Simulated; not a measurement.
{"what": "Modifying a surface, as before an etch: O replaced by S, on a rearranged form of bare monoclinic ZrO₂(001)", "coverage": "3 exchanges in the cell, which is 2.8 per nm², or 3/4 for each (1×1) cell of the unreconstructed face", "series": "The coverage changes, through 1, 3, 6, 9 and 12 in the cell.", "method": "Plane-wave PAW DFT in our DFT code, with a smooth cutoff centred on 570 eV, a Γ-centred 2×2 mesh, a dipole correction, and Gaussian smearing of 0.02 eV, extrapolated to zero. Slabs and gases were relaxed in r²SCAN+rVV10. RPBE, rev-vdW-DF2 and HSE06 are single points on the r²SCAN+rVV10 structures and lattice, and of those only rev-vdW-DF2 has dispersion. The cell keeps the untreated lattice, so a modified layer can be strained. Energies have no zero-point, thermal or spin–orbit terms, and none is a barrier. Each slab's energy had a search for lower electronic states, spin-polarised ones included (a lighter one in HSE06). Each gas is the lowest of a few shapes, in each functional's own lowest spin, which needn't be the measured ground state.", "starting_surface": "Zr₃₂O₆₄, over 107.3 Å². The slab was cut from the bulk crystal, with 4 trilayers, of which the lowest is held. Its back is bare and relaxed. All that, and any count in its name, describes the surface as it was first made. A further search with nothing added, on learned potentials and then in DFT, found a rearranged form, which is the start here. Its energy against the first, in eV a cell, is -0.31 in r²SCAN+rVV10, -0.10 in RPBE and -0.19 in rev-vdW-DF2. Back bonds broken: 2 Zr–O. New ones: 2 Zr–O. A real surface needn't have this form.", "search": "Basin hopping with short anneals, on the learned potentials PET-MAD-XS and PET-MAD-S (1.6), which have no spin, tried 4,838 structures, with the added atoms on the surface, in its bonds and beneath it. The lowest from a search that began on the surface as it was first made was a start and a candidate too. The lowest structures on like materials were also tried here, first on a learned potential. The surface's own atoms could move, but none was added or lost beyond the exchange, which fixes only the net composition. A structure didn't count if a molecule had come off, if two like added atoms had bonded, if one lay among the held atoms, or if it stood over 6 Å above the starting top. DFT calculated 17 of them and relaxed 12, with PET-MAD-S choosing the optimiser's steps. The lowest in this cell needn't be the real surface's form, nor one that it can reach.", "known_errors": "This surface's values haven't been checked against measurements. On elemental metals, r²SCAN+rVV10 overbound 14 measured adatoms by a mean 12% of their bonds (0.41 eV), and RPBE erred by 5%. Against nine measured enthalpies of reactions among main-group gases, the bare electronic energies were off by a mean 2% (0.16 eV) in r²SCAN+rVV10, 8% in RPBE, 5% in rev-vdW-DF2 and 2% in HSE06. Against four of tungsten's fluorides, which also lack spin–orbit coupling, r²SCAN+rVV10 overbound by a mean 7% (0.9 eV). Removal energies haven't been checked against measurements, and aren't etch rates. They can jump by several eV between coverages, with how well the hole heals. Of about 1,600 whose remaining atoms another calculation also reached, a fifth were over 10% lower with the rest in its lowest known form. RPBE's removal energies can be far below the others'. In one test each on Si, TiN and HfO₂, relaxing the slabs in RPBE at its own volume raised them by 1, 5 and 19% (up to 0.65 eV), which closed under a fifth of that difference. A second search, twice as hard and from another seed, ended over 0.05 eV a cell above or below the first in 3 of 78 plain overlayers, and in 33 of 76 rebuilt layers. Those 33 differed by a median 3% of the mean reaction energy (0.04 eV), and four by over 10%. On the same structures and one k-point, VASP differed from our DFT code by a mean 0.7% in both 173 reaction energies (0.01 eV) and 100 removal energies (0.03 eV).", "lowest_structure_in_r²SCAN+rVV10": "The added atoms lie on the surface, and break none of its back bonds. New bonds among the surface's own atoms: 1 Zr–O.", "reaction_energies_eV (negative is downhill)": [{"reaction": "O(surface) + H₂S(g) → S(surface) + H₂O(g)", "mean_from_the_starting_surface": {"r²SCAN+rVV10": -0.3, "RPBE": -0.05, "rev-vdW-DF2": -0.2, "HSE06": -0.2}, "methods_on_its_sign": "they agree", "mean_from_1_to_3_in_the_cell": {"r²SCAN+rVV10": -0.26, "RPBE": -0.04, "rev-vdW-DF2": -0.16, "HSE06": -0.17}}, {"reaction": "O(surface) + 1/2 S₂(g) → S(surface) + 1/2 O₂(g)", "mean_from_the_starting_surface": {"r²SCAN+rVV10": 1.37, "RPBE": 1.55, "rev-vdW-DF2": 1.46, "HSE06": 1.47}, "methods_on_its_sign": "they agree"}], "the_modified_layer": {"about": "All in r²SCAN+rVV10, as means over each group. For the surface's own atoms, two numbers are the values before and after the modification. Bonds are judged by distance. A back bond joins two of the starting surface's atoms, other than H and terminal groups, and counts as broken once it's 25% longer or another atom has gone into it. ICOHP (more negative for a stronger covalent bond, and not a bond energy) and the bond order ICOBI come from our DFT code's own, still provisional projection, and compare only between bonds of the same elements. Bader's charges are left out where their basins are in doubt. Löwdin's depend on the projection, and show only trends.", "added_atoms": [{"atoms": "2 S, bonded to 2 Zr", "height_over_those_Å": 1.38, "Bader_charge_e": -1.16, "Löwdin_charge_e": -0.57, "S–Zr": {"length_Å": 2.529, "range_Å": [2.46, 2.64], "ICOHP_eV": -4.44, "ICOBI": 0.88}}, {"atoms": "1 S, bonded to 3 Zr", "height_over_those_Å": 1.21, "Bader_charge_e": -1.22, "Löwdin_charge_e": -0.61, "S–Zr": {"length_Å": 2.697, "range_Å": [2.51, 2.95], "ICOHP_eV": -3.3, "ICOBI": 0.62}}], "lowest_and_highest_added_atom_over_the_starting_top_Å": [0.12, 0.24], "mean_distance_to_the_nearest_like_added_atom_Å": {"S": 4.21}, "the_surface's_atoms": [{"atoms": "3 Zr, bonded to 1 S of the added atoms", "rise_Å": -0.02, "Bader_charge_e": [2.61, 2.53], "change_of_Löwdin_charge_e": -0.12, "back_bonds_an_atom": {"before": 5.3, "kept": 4.3, "lost_in_the_exchange": 1.0, "new": {"O": 0.3}}, "kept_back_bonds": {"to": "O", "length_Å": [2.116, 2.146], "ICOHP_eV": [-4.54, -4.61], "ICOBI": [0.61, 0.638]}}, {"atoms": "2 Zr, bonded to 2 S of the added atoms", "rise_Å": -0.02, "Bader_charge_e": [2.62, 2.54], "change_of_Löwdin_charge_e": -0.14, "back_bonds_an_atom": {"before": 5.5, "kept": 4.0, "lost_in_the_exchange": 1.5}, "kept_back_bonds": {"to": "O", "length_Å": [2.135, 2.116], "ICOHP_eV": [-4.25, -4.42], "ICOBI": [0.571, 0.599]}}], "broken_back_bonds_in_the_cell": 0}, "levels_eV": {"about": "The edges are the highest filled and lowest empty levels on the mesh, from the vacuum over the top face. The whole slab's are often states of its untreated back, so the upper half's take only levels with a third or more of their weight above about the starting slab's middle, and can jump by 1 eV or more as a level crosses that share. They are a thin slab's, which may be surface states, and aren't the bulk's ionisation energy or electron affinity.", "edges": {"r²SCAN+rVV10": {"before": {"whole_slab": [-7.68, -3.7], "upper_half": [-8.02, -3.51]}, "after": {"whole_slab": [-7.18, -4.23], "upper_half": [-7.18, -4.17]}}, "HSE06": {"before": {"whole_slab": [-8.43, -3.37], "upper_half": [-8.76, -3.16]}, "after": {"whole_slab": [-7.58, -3.89], "upper_half": [-7.58, -3.84]}}}, "rise_of_the_vacuum_level_over_the_held_atoms'_potential": {"r²SCAN+rVV10": 0.54, "RPBE": 0.53, "rev-vdW-DF2": 0.47, "HSE06": 0.52}}, "other_structures": {"others_that_r²SCAN+rVV10_relaxed_to_within_0.01_to_0.2_eV_a_cell": 3, "some_with_other_sites_or_bonds (which needn't be the next lowest)": [{"r²SCAN+rVV10_energy_above_this_one_eV_a_cell": 0.0, "added_atoms": "3 S bonded to 2 Zr. Broken bonds of the surface's own: 0. New ones: 1."}]}, "structure": {"about": "Relaxed in r²SCAN+rVV10, in Cartesian Å, and without its 56 deepest atoms.", "cell": [[10.255, 0.0, 0.0], [0.0, 10.464, 0.0], [0.0, 0.0, 29.0]], "added": ["S 5.45 4.23 12.32", "S 2.68 0.58 12.27", "S 1.14 4.44 12.19"], "others": ["O 8.03 6.64 12.01", "O 7.86 1.49 12.00", "O 2.74 7.20 11.95", "O 0.02 9.43 11.93", "O 5.92 9.23 11.85", "Zr 3.64 5.62 11.16", "Zr 9.05 0.24 11.06", "Zr 9.29 5.54 11.06", "Zr 1.51 8.47 11.03", "Zr 6.82 2.76 10.89", "Zr 4.54 10.23 10.88", "Zr 6.85 7.80 10.85", "Zr 1.86 2.54 10.71", "O 0.21 6.97 10.36", "O 5.19 6.76 10.35", "O 0.15 1.54 10.34", "O 5.35 1.47 10.29", "O 8.40 3.95 10.05", "O 8.23 9.13 9.89", "O 3.27 3.88 9.86", "O 3.19 9.11 9.78", "O 8.09 6.50 9.38", "O 8.02 1.26 9.35", "O 2.87 6.42 9.34", "O 2.91 1.32 9.28", "O 5.76 9.04 9.15", "O 0.72 9.13 9.11", "O 0.84 3.63 9.06", "O 6.03 3.64 9.03", "Zr 9.59 7.70 8.50", "Zr 4.33 7.60 8.49", "Zr 9.53 2.39 8.49", "Zr 4.45 2.44 8.47", "Zr 7.18 10.21 8.17", "Zr 7.22 5.01 8.17", "Zr 2.09 4.93 8.15", "Zr 2.12 10.25 8.11"]}, "second_search": {"method": "A random sample of series was searched again, twice as hard and from another seed, with the same DFT. The rest of this record is the first search's.", "lowest_structure_in_r²SCAN+rVV10": "The added atoms lie on the surface, and break none of its back bonds. New bonds among the surface's own atoms: 1 Zr–O.", "mean_energy_of O(surface) + H₂S(g) → S(surface) + H₂O(g), eV": {"r²SCAN+rVV10": -0.3, "RPBE": -0.05, "rev-vdW-DF2": -0.2}, "rise_of_the_vacuum_level_eV": {"r²SCAN+rVV10": 0.54, "RPBE": 0.54, "rev-vdW-DF2": 0.48}}, "run_times": ["r²SCAN+rVV10 relaxation of the starting surface in our DFT code, with other functionals' single points, 2 runs (96 atoms): 742 to 1,550 s each on 16 vCPUs (Intel Xeon).", "r²SCAN+rVV10 relaxations of a gas in our DFT code, with other functionals' single points, 4 runs (2 to 3 atoms): 143 to 800 s each on 8 vCPUs (AMD EPYC).", "relaxations with the treatment undone, on the learned potential PET-MAD-S (1.6): 259 s on 16 vCPUs (AMD EPYC).", "HSE06 single points in our DFT code, from r²SCAN+rVV10's states (96 atoms): 938 s on 32 vCPUs (Intel Xeon).", "basin hopping on the learned potentials PET-MAD-XS and PET-MAD-S (1.6), 6 runs (96 atoms): 1,014 to 2,021 s each on 16 vCPUs (AMD EPYC, Intel Xeon).", "r²SCAN+rVV10 relaxations of a coverage's candidates in our DFT code, with other functionals' single points, 2 runs (96 atoms): 1,179 to 1,522 s each on 16 vCPUs (AMD EPYC).", "relaxations with a learned potential, and not DFT (96 atoms): 2 s on one shared H100.", "HSE06 single points in our DFT code, from r²SCAN+rVV10's states (96 atoms): 40 s on one H100."]}